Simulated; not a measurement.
{"formula": "TiTa2W2Mo4", "space_group": "C2/m", "property": "electric field gradients and quadrupole couplings", "method": {"name": "r²SCAN", "program": "dft", "known_error": "In our tests on 74 crystals, 83 quadrupole couplings of various elements lay typically 10% from the measured ones, and within 25% four times in five, though small ones can be far off."}, "notes": ["The gradients are for atoms at rest. Vzz is the tensor's principal value of largest size. A coupling is the size of eQVzz/h, for the isotope's tabulated quadrupole moment Q (Stone, IAEA, INDC(NDS)-0833, 2021). A site's number counts its element's sites in the structure's order.", "Spin–orbit coupling is left out, which can move the gradients at and beside Ta and W. In our tests it moved some heavy elements' by next to nothing, and Bi's in Bi₂Se₃ by over half.", "We haven't compared a gradient at W with measurement, so the known error doesn't cover it."], "caution": "Some of these results are doubtful; see the notes after them.", "values": {"sites": {"Ti": {"Vzz_1e21_V_per_m2": 0.28, "asymmetry": 0.39, "Vzz_axis": "at 37° to its shortest bond (to Mo)", "isotope": "49Ti", "quadrupole_coupling_size_MHz": 1.68, "highest_NQR_line_MHz": 0.354}, "Ta": {"Vzz_1e21_V_per_m2": -3.52, "asymmetry": 0.53, "isotope": "181Ta", "quadrupole_coupling_size_MHz": 270, "highest_NQR_line_MHz": 56.1}, "W": {"Vzz_1e21_V_per_m2": -1.7, "asymmetry": 0.42}, "Mo1": {"Vzz_1e21_V_per_m2": -1.78, "asymmetry": 0.22, "isotope": "95Mo", "quadrupole_coupling_size_MHz": 0.944, "highest_NQR_line_MHz": 0.281}, "Mo2": {"Vzz_1e21_V_per_m2": 2.3, "asymmetry": 0.6, "isotope": "95Mo", "quadrupole_coupling_size_MHz": 1.22, "highest_NQR_line_MHz": 0.346}}}, "structure": {"cell": {"a": 13.579, "b": 3.176, "c": 7.101, "beta": 108.23}, "sites": [["Ti", "2a", 0, 0, 0], ["Ta", "4i", 0.1092, 0, 0.6664], ["W", "4i", 0.3291, 0, 0.9952], ["Mo", "4i", 0.2183, 0, 0.3318], ["Mo", "4i", 0.441, 0, 0.6678]], "relaxed_in": "r²SCAN", "starting_structure": "a calculated one from the Alexandria database"}, "ground_state": {"method": "r²SCAN", "program": "dft", "energy_above_hull_meV_per_atom": 29, "magnetic_order": "none"}, "notes_on_the_results": {"notes": ["At Ti, a coarser mesh of k-points changes the gradient by 7%.", "At Ta, W, Mo1 and Mo2, a coarser mesh of k-points may change the gradient by up to a quarter, or by 0.04 × 10²¹ V/m² where it is small."]}, "run_times": {"this_property": ["r²SCAN single point with electric field gradients, 2 runs (9 atoms): 15 s (1,323 k-points) and 34 s (2,916 k-points) on 16 vCPUs (AMD EPYC)."]}}